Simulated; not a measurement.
{"subject": "Diffusion of Cl in place of N, with one N vacancy, along the Σ5 (210)[001] symmetric tilt boundary of TiN (rock salt)", "series": ["Vacancies, alone or with a guest, diffusing along the Σ5 (210)[001] symmetric tilt boundary of TiN (rock salt), in which the moving element changes", "Diffusion of Cl in place of N, with one N vacancy, along grain boundaries of TiN (rock salt), in which the boundary changes"], "method": "Plane-wave PAW r²SCAN, at a cutoff of 510 eV, with no spin–orbit coupling, zero-point energy, tunnelling or entropy. The periodic cell has 208 sites and one defect, 8.5 Å from its images. Its size is fixed, as are the atoms at its second boundary, 13.3 Å away. The perfect crystal's cell has 128 sites, and meshes that are about as dense. A learned potential proposed the defect's forms and the hops between them, some of several atoms at once, within about 4.5 Å of the boundary. An optimiser of ours then relaxed on r²SCAN's forces the forms that might be lowest, and the forms and saddles of the lowest routes, aiming at 0.03 eV/Å, on 5 k-points and with a Gaussian smearing of 0.25 eV. Those runs had no spin. For some lesser hop it found only a path that stays under the route's top, and no saddle. Hops in which atoms pass from site to site in a ring round the cell were left out. Each relaxed hop was traced from end to end, in steps that move no atom by more than about 1 Å, so a short one may have no points but its ends and its top. No frequencies were calculated. Each energy is a single point on 28 k-points, with a search for lower electronic states, extrapolated from a smearing of 0.15 eV. There the program solves a few k-points and interpolates to the rest, and the search's trials take a coarser mesh. The other methods are such single points on r²SCAN's deciding structures, on 28 k-points, scaled to their own volume of TiN: PBEsol (480 eV, lengths × 0.9931) and RPBE (480 eV, lengths × 1.01). Lengths, charges and moments are r²SCAN's. A route is a chain of hops that carries Cl on without end, at least partly along the named direction, and its migration barrier is its highest point over that defect's lowest form. A guest and its vacancy or extra atom travel together, within about half the cell's width, so routes on which they part are left out. Of the host's atoms only N was sent from site to site, so forms and routes with antisites weren't sought, though any that turned up count. They could raise or lower the barrier. Each migration barrier counts from the lowest state in its own cell, so where the boundary binds the mover it can have a higher one than the crystal and still carry more.", "known_errors": "In random cases without a gap, a second search, twice as hard and on another potential, changed the easiest direction's value by 0.03 eV on average (2% of the mean value), and by over 0.1 eV in 4 of 32, and the other direction's by 0.02 eV on average (1% of the mean value), and by over 0.1 eV in 3 of 32. In tests, mostly of metals' grain boundaries, a new search in a cell of about twice the area changed the easiest direction's value by 0.15 eV on average (8% of the mean value), and by over 0.1 eV in 7 of 12, and the other direction's by 0.13 eV on average (6% of the mean value), and by over 0.1 eV in 3 of 11. One ordered boundary or interface at 0 K isn't a real one, which is more disordered and has many routes.", "lab_check": "Too few measurements could be compared to pass or fail our migration barriers in conducting compounds. The mean error of r²SCAN was 1.56 eV for 3 loosely measured activation energies of guests in films of TiN (205% of their size, with all of ours too high). Such measurements disagree widely, and a film may have open gaps between its grains.", "clean_boundary": {"method": "r²SCAN", "crystal": "rock salt", "sigma": 5, "disorientation_deg": 36.87, "energy_J_m2": 1.81, "excess_volume_A": 0.96, "work_of_separation_J_m2": 2.73, "roomiest_hole_radius_A": 2.38, "roomiest_hole_radius_in_the_bulk_A": 1.83, "repeat_in_coincidence_cells": 1, "found_by": "A search of 659 trials on interatomic potentials, ranked by the learned PET-MAD, varied the grains' slide, the boundary's number of atoms and its repeat, at the crystal's composition. r²SCAN relaxed the lowest candidates, and this is the lowest of those that ended soundly, or the simplest that ties with it."}, "doubts": ["Some of these results are doubtful; see the notes after them."], "in_the_perfect_crystal": [{"defect": "Cl in place of N, with one N vacancy", "searched": {"PET-MAD": {"starts": 20, "forms": 7, "paths": 16}, "r²SCAN": {"forms": 6, "paths": 2, "further_tops_looked_at": 1}}, "forms": [{"form": "A", "Cl": {"neighbours_A": {"Ti": [2.37, 2.37, 2.37, 2.37, 2.37, 2.38]}, "next_atom_beyond_those_A": 2.98, "Voronoi_volume_A3": 12.5, "from_the_nearest_N_site_A": 0.0}, "emptiest_N_site_before_it_was_emptied": {"neighbours_A": {"Ti": [2.12, 2.12, 2.12, 2.12, 2.12, 2.12]}, "next_atom_beyond_those_A": 2.99, "Voronoi_volume_A3": 9.5}, "nearest_atom_to_that_site_now_A": 2.18, "Cl_to_that_A": 5.19, "over_the_lowest_form_eV": {"r²SCAN": 0.0}}, {"form": "B", "Cl": {"neighbours_A": {"Ti": [2.37, 2.37, 2.37, 2.37, 2.37, 2.37]}, "next_atom_beyond_those_A": 2.99, "Voronoi_volume_A3": 12.5, "from_the_nearest_N_site_A": 0.01}, "emptiest_N_site_before_it_was_emptied": {"neighbours_A": {"Ti": [2.12, 2.12, 2.12, 2.12, 2.12, 2.12]}, "next_atom_beyond_those_A": 2.99, "Voronoi_volume_A3": 9.5}, "nearest_atom_to_that_site_now_A": 2.17, "Cl_to_that_A": 6.69, "over_the_lowest_form_eV": {"r²SCAN": 0.01}}, {"form": "C", "Cl": {"neighbours_A": {"Ti": [2.33, 2.34, 2.36, 2.37, 2.38, 2.38]}, "next_atom_beyond_those_A": 2.97, "Voronoi_volume_A3": 12.5, "from_the_nearest_N_site_A": 0.02, "Bader_charge_e": -0.93}, "emptiest_N_site_before_it_was_emptied": {"neighbours_A": {"Ti": [2.12, 2.12, 2.12, 2.12, 2.12, 2.12]}, "next_atom_beyond_those_A": 2.99, "Voronoi_volume_A3": 9.5}, "nearest_atom_to_that_site_now_A": 2.17, "Cl_to_that_A": 2.97, "over_the_lowest_form_eV": {"r²SCAN": 0.07}}], "main_hops": [{"hop": 1, "between_forms": ["A", "C"], "atoms_that_move_A": [["N", 2.98]], "N_at_the_top": {"neighbours_A": {"Ti": [1.82, 1.82, 2.03]}, "next_atom_beyond_those_A": 2.28, "Voronoi_volume_A3": 10.7, "Bader_charge_e": -1.62}, "top_over_its_two_ends_eV": {"r²SCAN": [3.66, 3.59]}, "top_over_the_lowest_form_eV": {"r²SCAN": 3.66}}, {"hop": 2, "between_forms": ["C", "C"], "atoms_that_move_A": [["Cl", 2.94]], "Cl_at_the_top": {"neighbours_A": {"Ti": [2.07, 2.07]}, "next_atom_beyond_those_A": 2.37, "Voronoi_volume_A3": 12.8, "Bader_charge_e": -1.05}, "top_over_its_two_ends_eV": {"r²SCAN": [3.65, 3.65]}, "top_over_the_lowest_form_eV": {"r²SCAN": 3.72}}], "lowest_route_in_any_direction": {"hops_in_a_repeat": 7, "repeat_A": 3.0, "highest_hop": 2, "migration_barrier_eV": {"r²SCAN": 3.72, "PBEsol": 3.47, "RPBE": 3.32}}}], "at_the_boundary": [{"defect": "Cl in place of N, with one N vacancy", "searched": {"PET-MAD": {"starts": 100, "forms": 128, "paths": 847}, "r²SCAN": {"forms": 25, "paths": 16, "further_tops_looked_at": 29}}, "forms": [{"form": "A", "Cl": {"height_A": 0.47, "neighbours_A": {"Ti": [2.62, 2.66, 2.68, 2.77, 2.86, 2.87, 3.17, 3.17], "N": [3.13, 3.25, 3.25, 3.27, 3.27, 3.3, 3.3]}, "next_atom_beyond_those_A": 3.37, "Voronoi_volume_A3": 18.3, "from_the_nearest_N_site_A": 1.65, "Bader_charge_e": -0.9, "moment_muB": 0.02}, "emptiest_N_site_before_it_was_emptied": {"height_A": 0.98, "neighbours_A": {"Ti": [2.0, 2.07, 2.1, 2.12, 2.12]}, "next_atom_beyond_those_A": 2.89, "Voronoi_volume_A3": 11.7}, "nearest_atom_to_that_site_now_A": 2.05, "Cl_to_that_A": 2.11, "over_the_lowest_form_eV": {"r²SCAN": 0.0}}, {"form": "B", "Cl": {"height_A": 0.48, "neighbours_A": {"Ti": [2.42, 2.59, 2.73, 2.77, 2.79, 2.84], "N": [2.64, 2.95]}, "next_atom_beyond_those_A": 3.14, "Voronoi_volume_A3": 17.4, "from_the_nearest_N_site_A": 1.51, "Bader_charge_e": -0.87, "moment_muB": 0.02}, "emptiest_N_site_before_it_was_emptied": {"height_A": 0.98, "neighbours_A": {"Ti": [2.0, 2.07, 2.1, 2.12, 2.12]}, "next_atom_beyond_those_A": 2.89, "Voronoi_volume_A3": 11.7}, "nearest_atom_to_that_site_now_A": 2.04, "Cl_to_that_A": 3.51, "over_the_lowest_form_eV": {"r²SCAN": 0.63}}, {"form": "C", "Cl": {"height_A": 0.0, "neighbours_A": {"Ti": [2.4, 2.4, 2.59, 2.61], "N": [2.65, 2.65]}, "next_atom_beyond_those_A": 3.06, "Voronoi_volume_A3": 17.6, "from_the_nearest_N_site_A": 2.23, "Bader_charge_e": -0.87}, "emptiest_N_site_before_it_was_emptied": {"height_A": 0.98, "neighbours_A": {"Ti": [2.0, 2.07, 2.1, 2.12, 2.12]}, "next_atom_beyond_those_A": 2.89, "Voronoi_volume_A3": 11.7}, "nearest_atom_to_that_site_now_A": 2.01, "Cl_to_that_A": 2.24, "over_the_lowest_form_eV": {"r²SCAN": 0.76}}, {"form": "D", "Cl": {"height_A": 0.02, "neighbours_A": {"Ti": [2.4, 2.45, 2.59, 2.69], "N": [2.65, 2.68]}, "next_atom_beyond_those_A": 3.02, "Voronoi_volume_A3": 17.8, "from_the_nearest_N_site_A": 2.14, "Bader_charge_e": -0.85}, "emptiest_N_site_before_it_was_emptied": {"height_A": 0.98, "neighbours_A": {"Ti": [2.0, 2.07, 2.1, 2.12, 2.12]}, "next_atom_beyond_those_A": 2.89, "Voronoi_volume_A3": 11.7}, "nearest_atom_to_that_site_now_A": 2.02, "Cl_to_that_A": 2.14, "host_atoms_well_off_their_sites": 1, "over_the_lowest_form_eV": {"r²SCAN": 2.0}}, {"form": "E", "Cl": {"height_A": 0.05, "neighbours_A": {"Ti": [2.32, 2.45, 2.53], "N": [2.52]}, "next_atom_beyond_those_A": 2.81, "Voronoi_volume_A3": 16.8, "from_the_nearest_N_site_A": 1.94, "Bader_charge_e": -0.85, "moment_muB": 0.0}, "emptiest_N_site_before_it_was_emptied": {"height_A": 1.88, "neighbours_A": {"Ti": [1.94, 2.01, 2.12, 2.12, 2.17]}, "next_atom_beyond_those_A": 2.93, "Voronoi_volume_A3": 12.5}, "nearest_atom_to_that_site_now_A": 2.01, "Cl_to_that_A": 2.88, "host_atoms_well_off_their_sites": 1, "over_the_lowest_form_eV": {"r²SCAN": 3.31}}], "main_hops": [{"hop": 1, "between_forms": ["C", "D"], "atoms_that_move_A": [["N", 2.0]], "N_at_the_top": {"height_A": 0.84, "neighbours_A": {"Ti": [1.83, 1.97]}, "next_atom_beyond_those_A": 2.68, "Voronoi_volume_A3": 15.3, "Bader_charge_e": -1.63}, "top_over_its_two_ends_eV": {"r²SCAN": [1.98, 0.74]}, "top_over_the_lowest_form_eV": {"r²SCAN": 2.74}}, {"hop": 2, "between_forms": ["B", "E"], "atoms_that_move_A": [["Cl", 1.98], ["N", 1.95]], "Cl_at_the_top": {"height_A": 0.17, "neighbours_A": {"Ti": [2.29, 2.52, 2.77, 2.81, 2.82], "N": [2.48, 2.95, 2.97]}, "next_atom_beyond_those_A": 3.07, "Voronoi_volume_A3": 16.8, "Bader_charge_e": -0.85, "moment_muB": -0.0}, "top_over_its_two_ends_eV": {"r²SCAN": [2.87, 0.19]}, "top_over_the_lowest_form_eV": {"r²SCAN": 3.5}}], "lowest_route_along_[001]": {"hops_in_a_repeat": 8, "repeat_A": {"[001]": 4.23, "[1-20]": 0.0}, "highest_hop": 1, "migration_barrier_eV": {"r²SCAN": 2.74, "PBEsol": 2.59, "RPBE": 2.4}}, "lowest_route_along_[1-20]": {"hops_in_a_repeat": 11, "repeat_A": {"[001]": 2.12, "[1-20]": 4.73}, "highest_hop": 2, "migration_barrier_eV": {"r²SCAN": 3.5, "PBEsol": 3.4, "RPBE": 3.22}}}], "result": {"in the perfect crystal": {"migration_barrier_eV": {"r²SCAN": 3.72, "PBEsol": 3.47, "RPBE": 3.32}}, "along [001]": {"migration_barrier_eV": {"r²SCAN": 2.74, "PBEsol": 2.59, "RPBE": 2.4}}, "along [1-20]": {"migration_barrier_eV": {"r²SCAN": 3.5, "PBEsol": 3.4, "RPBE": 3.22}}, "segregation_energy_eV_negative_if_bound": {"r²SCAN": -2.97, "PBEsol": -2.79, "RPBE": -2.52}, "easiest_top_over_the_lowest_state_in_the_perfect_crystal_eV": {"r²SCAN": -0.23, "PBEsol": -0.2, "RPBE": -0.12}, "easiest_direction_less_the_perfect_crystal_eV": {"r²SCAN": -0.98, "PBEsol": -0.88, "RPBE": -0.93}, "agreement": "The methods agree on the sign. In r²SCAN, PBEsol and RPBE the migration barrier is lower along the boundary. They span 0.10 eV, or 10% of the largest.", "with_the_segregation_energy_counted": {"about": "That difference plus the segregation energy is the change in the activation energy of the flux that this defect carries, while it's dilute and in equilibrium with the perfect crystal. A strongly bound one soon fills its sites, and then gains less. Another defect may carry more.", "easiest_direction_less_the_perfect_crystal_eV": {"r²SCAN": -3.95, "PBEsol": -3.67, "RPBE": -3.44}, "agreement": "The methods agree on the sign. In r²SCAN, PBEsol and RPBE that flux has a lower activation energy along the boundary. They span 0.51 eV, or 13% of the largest."}, "log10_rates": {"about": "The common logarithm of (kT/h) exp(−E/kT), per second, with that migration barrier as E. The prefactor is assumed, and entropies and correlation are left out, so it may be off by a few powers of ten. It's for a defect that is already there.", "at_100_C": {"easiest direction": {"r²SCAN": -24.1, "PBEsol": -22.1, "RPBE": -19.5, "spread": 4.6}, "perfect crystal": {"r²SCAN": -37.4, "PBEsol": -34.0, "RPBE": -31.9, "spread": 5.5}}, "at_400_C": {"easiest direction": {"r²SCAN": -7.4, "PBEsol": -6.2, "RPBE": -4.8, "spread": 2.6}, "perfect crystal": {"r²SCAN": -14.7, "PBEsol": -12.8, "RPBE": -11.7, "spread": 3.0}}}}, "structures": {"of": "Cl in place of N, with one N vacancy, at the boundary, relaxed in r²SCAN", "cell_A": [[8.4644, 0.0, 0.0], [0.0, 9.4634, 0.0], [0.0, 0.0, 26.5286]], "boundary_at_z_A": 13.26, "symbols": "Ti Ti Ti Ti Ti Ti Ti Ti N N N N N N N N N N N N N N N N Ti Ti Ti Ti Ti Ti Ti Ti Ti Ti Ti Ti Ti Ti Ti Ti Ti Ti Ti Ti Ti Ti Ti Ti Ti Ti Ti Ti Ti Ti Ti Ti Ti Ti Ti Ti Ti Ti Ti Ti Ti Ti Ti Ti Ti Ti Ti Ti Ti Ti Ti Ti Ti Ti Ti Ti Ti Ti Ti Ti Ti Ti Ti Ti Ti Ti Ti Ti Ti Ti Ti Ti Ti Ti Ti Ti Ti Ti Ti Ti Ti Ti Ti Ti Ti Ti Ti Ti Ti Ti Ti Ti Ti Ti Ti Ti N N N N N N N N N N N N N N N N N N N N N N N N N N N N N N N N N N N N N N N N N N N N N N N N N N N N N N N N N N N N N N N N N N N N N N N N N N N N N N N N N N N N N N Cl", "lowest_form_A": [[2.12, 4.11, 1.01], [0.0, 4.11, 25.52], [6.35, 4.11, 1.01], [4.23, 4.11, 25.52], [4.23, 8.84, 1.01], [2.12, 8.84, 25.52], [8.46, 8.84, 1.01], [6.35, 8.84, 25.52], [0.0, 4.19, 0.98], [2.12, 2.37, 1.88], [0.0, 2.37, 24.65], [2.12, 4.19, 25.55], [4.23, 4.19, 0.98], [6.35, 2.37, 1.88], [4.23, 2.37, 24.65], [6.35, 4.19, 25.55], [2.12, 8.93, 0.98], [4.23, 7.1, 1.88], [2.12, 7.1, 24.65], [4.23, 8.93, 25.55], [6.35, 8.93, 0.98], [8.46, 7.1, 1.88], [6.35, 7.1, 24.65], [8.46, 8.93, 25.55], [0.0, 2.42, 2.04], [2.11, 0.57, 2.77], [2.11, 3.35, 3.81], [-0.0, 1.39, 4.73], [-0.0, 4.26, 5.67], [2.12, 2.38, 6.62], [-0.0, 0.5, 7.58], [-0.0, 3.33, 8.55], [2.09, 1.38, 9.45], [2.1, 4.2, 10.5], [-0.0, 2.38, 11.26], [2.24, 0.66, 12.24], [-0.0, 0.61, 14.33], [2.11, 2.29, 15.31], [-0.0, 4.15, 16.05], [-0.0, 1.38, 17.1], [2.11, 3.33, 18.01], [2.12, 0.47, 18.93], [-0.0, 2.35, 19.9], [2.12, 4.24, 20.87], [2.12, 1.38, 21.79], [-0.0, 3.34, 22.71], [-0.0, 0.56, 23.76], [2.12, 2.42, 24.49], [4.23, 2.42, 2.04], [6.35, 0.57, 2.77], [6.35, 3.35, 3.82], [4.23, 1.39, 4.74], [4.23, 4.25, 5.67], [6.34, 2.38, 6.62], [4.23, 0.51, 7.58], [4.23, 3.35, 8.52], [6.37, 1.38, 9.45], [6.36, 4.2, 10.5], [4.23, 2.37, 11.2], [6.22, 0.66, 12.24], [4.23, 0.6, 14.31], [6.36, 2.29, 15.31], [4.23, 4.15, 16.04], [4.23, 1.38, 17.1], [6.35, 3.33, 18.01], [6.35, 0.47, 18.93], [4.23, 2.36, 19.91], [6.35, 4.24, 20.87], [6.35, 1.38, 21.79], [4.23, 3.34, 22.71], [4.23, 0.56, 23.76], [6.35, 2.42, 24.49], [2.12, 7.15, 2.04], [4.23, 5.3, 2.77], [4.23, 8.09, 3.82], [2.11, 6.11, 4.73], [2.12, 8.98, 5.67], [4.23, 7.11, 6.63], [2.12, 5.25, 7.59], [2.1, 8.1, 8.54], [4.23, 6.11, 9.42], [4.23, 8.95, 10.43], [2.21, 7.07, 11.21], [4.23, 5.36, 12.26], [2.11, 5.32, 14.29], [4.23, 7.01, 15.31], [2.11, 8.89, 16.02], [2.11, 6.11, 17.09], [4.23, 8.06, 18.0], [4.23, 5.2, 18.93], [2.11, 7.08, 19.91], [4.23, 8.97, 20.86], [4.23, 6.11, 21.78], [2.12, 8.07, 22.71], [2.12, 5.3, 23.76], [4.23, 7.15, 24.49], [6.35, 7.15, 2.04], [8.46, 5.3, 2.76], [8.46, 8.08, 3.82], [6.35, 6.11, 4.73], [6.34, 8.98, 5.67], [8.46, 7.12, 6.64], [6.34, 5.25, 7.59], [6.36, 8.1, 8.54], [8.46, 6.12, 9.4], [8.46, 9.0, 10.33], [6.25, 7.07, 11.21], [8.46, 5.23, 12.25], [6.35, 5.32, 14.29], [8.46, 7.03, 15.29], [6.35, 8.89, 16.02], [6.35, 6.11, 17.09], [8.46, 8.07, 18.0], [8.46, 5.2, 18.93], [6.35, 7.08, 19.91], [8.46, 8.97, 20.86], [8.46, 6.11, 21.79], [6.35, 8.07, 22.71], [6.35, 5.3, 23.76], [8.46, 7.15, 24.49], [0.0, 0.47, 2.8], [-0.0, 3.33, 3.79], [2.12, 1.43, 4.73], [2.12, 4.27, 5.71], [-0.0, 2.38, 6.62], [2.12, 0.49, 7.54], [2.12, 3.32, 8.53], [-0.0, 1.43, 9.49], [-0.0, 4.27, 10.43], [2.12, 2.38, 11.38], [2.09, 0.52, 14.22], [-0.0, 2.35, 15.18], [2.12, 4.24, 16.09], [2.12, 1.39, 17.05], [-0.0, 3.29, 18.01], [-0.0, 0.46, 18.99], [2.12, 2.35, 19.9], [-0.0, 4.25, 20.82], [-0.0, 1.42, 21.8], [2.12, 3.32, 22.74], [2.12, 0.47, 23.72], [4.23, 0.48, 2.8], [4.23, 3.33, 3.78], [6.35, 1.43, 4.73], [6.35, 4.27, 5.71], [4.23, 2.38, 6.63], [6.34, 0.49, 7.54], [6.35, 3.32, 8.53], [4.23, 1.44, 9.47], [4.23, 4.29, 10.45], [6.34, 2.38, 11.38], [4.23, 0.59, 12.28], [6.37, 0.52, 14.22], [4.23, 2.34, 15.16], [6.35, 4.24, 16.09], [6.35, 1.39, 17.05], [4.23, 3.29, 18.0], [4.23, 0.46, 18.99], [6.35, 2.35, 19.9], [4.23, 4.25, 20.81], [4.23, 1.42, 21.8], [6.35, 3.32, 22.74], [6.35, 0.47, 23.72], [2.12, 5.21, 2.8], [2.12, 8.06, 3.79], [4.23, 6.17, 4.73], [4.23, 9.0, 5.71], [2.12, 7.11, 6.62], [4.23, 5.21, 7.54], [4.23, 8.05, 8.51], [2.12, 6.16, 9.47], [2.09, 9.0, 10.51], [4.23, 7.1, 11.35], [2.08, 5.35, 12.28], [4.23, 5.24, 14.24], [2.12, 7.06, 15.16], [4.23, 8.96, 16.08], [4.23, 6.12, 17.05], [2.12, 8.02, 18.0], [2.11, 5.19, 18.99], [4.23, 7.09, 19.9], [2.12, 8.98, 20.81], [2.12, 6.15, 21.8], [4.23, 8.05, 22.74], [4.23, 5.2, 23.72], [6.35, 5.21, 2.8], [6.35, 8.06, 3.79], [8.46, 6.16, 4.73], [8.46, 9.01, 5.71], [6.35, 7.11, 6.62], [8.46, 5.2, 7.55], [8.46, 8.06, 8.53], [6.34, 6.16, 9.47], [6.37, 9.0, 10.51], [6.38, 5.35, 12.28], [8.46, 5.2, 14.28], [6.34, 7.06, 15.16], [8.46, 8.98, 16.08], [8.46, 6.12, 17.06], [6.35, 8.02, 18.0], [6.35, 5.19, 18.99], [8.46, 7.09, 19.89], [6.35, 8.98, 20.81], [6.35, 6.15, 21.8], [8.46, 8.05, 22.74], [8.46, 5.2, 23.72], [-0.0, -1.51, 12.8]], "top_of_the_easiest_route_A": [[2.12, 4.11, 1.01], [0.0, 4.11, 25.52], [6.35, 4.11, 1.01], [4.23, 4.11, 25.52], [4.23, 8.84, 1.01], [2.12, 8.84, 25.52], [8.46, 8.84, 1.01], [6.35, 8.84, 25.52], [0.0, 4.19, 0.98], [2.12, 2.37, 1.88], [0.0, 2.37, 24.65], [2.12, 4.19, 25.55], [4.23, 4.19, 0.98], [6.35, 2.37, 1.88], [4.23, 2.37, 24.65], [6.35, 4.19, 25.55], [2.12, 8.93, 0.98], [4.23, 7.1, 1.88], [2.12, 7.1, 24.65], [4.23, 8.93, 25.55], [6.35, 8.93, 0.98], [8.46, 7.1, 1.88], [6.35, 7.1, 24.65], [8.46, 8.93, 25.55], [-0.0, 2.42, 2.04], [2.11, 0.57, 2.77], [2.11, 3.35, 3.82], [-0.0, 1.38, 4.72], [-0.01, 4.25, 5.67], [2.11, 2.37, 6.63], [-0.02, 0.51, 7.59], [0.0, 3.33, 8.55], [2.09, 1.38, 9.39], [2.09, 4.25, 10.5], [-0.06, 2.37, 11.29], [2.2, 0.78, 12.27], [-0.1, 0.66, 14.28], [2.11, 2.34, 15.23], [0.01, 4.17, 16.04], [0.03, 1.38, 17.08], [2.13, 3.31, 17.99], [2.13, 0.5, 18.93], [0.0, 2.36, 19.9], [2.12, 4.24, 20.87], [2.12, 1.38, 21.8], [0.0, 3.34, 22.71], [0.0, 0.56, 23.76], [2.12, 2.42, 24.49], [4.23, 2.42, 2.04], [6.35, 0.57, 2.77], [6.34, 3.35, 3.82], [4.22, 1.38, 4.73], [4.22, 4.25, 5.67], [6.33, 2.37, 6.63], [4.22, 0.51, 7.58], [4.2, 3.34, 8.53], [6.37, 1.38, 9.43], [6.32, 4.21, 10.48], [4.32, 2.35, 11.2], [6.23, 0.62, 12.2], [4.39, 0.61, 14.33], [6.36, 2.33, 15.32], [4.25, 4.15, 16.03], [4.22, 1.38, 17.08], [6.36, 3.34, 18.02], [6.36, 0.49, 18.94], [4.24, 2.36, 19.9], [6.36, 4.24, 20.87], [6.35, 1.38, 21.79], [4.24, 3.34, 22.71], [4.23, 0.56, 23.76], [6.35, 2.42, 24.49], [2.12, 7.15, 2.04], [4.23, 5.3, 2.77], [4.22, 8.08, 3.82], [2.1, 6.12, 4.73], [2.11, 8.98, 5.66], [4.22, 7.11, 6.62], [2.1, 5.2, 7.6], [2.1, 8.08, 8.51], [4.19, 6.1, 9.45], [4.19, 8.95, 10.45], [2.07, 7.12, 11.21], [4.2, 5.4, 12.25], [2.12, 5.32, 14.3], [4.25, 7.02, 15.34], [2.14, 8.86, 16.17], [2.13, 6.06, 17.12], [4.25, 8.08, 18.01], [4.25, 5.2, 18.95], [2.13, 7.1, 19.9], [4.24, 8.97, 20.87], [4.24, 6.11, 21.8], [2.12, 8.07, 22.71], [2.12, 5.29, 23.76], [4.23, 7.15, 24.49], [6.34, 7.15, 2.04], [8.46, 5.3, 2.77], [8.46, 8.07, 3.81], [6.34, 6.12, 4.73], [6.34, 8.97, 5.66], [8.45, 7.11, 6.63], [6.33, 5.22, 7.57], [6.32, 8.09, 8.52], [8.45, 6.09, 9.41], [8.45, 8.9, 10.35], [6.33, 7.06, 11.2], [8.45, 5.36, 12.23], [6.36, 5.37, 14.28], [8.5, 7.05, 15.32], [6.38, 8.9, 16.08], [6.38, 6.1, 17.09], [8.47, 8.08, 18.01], [8.48, 5.21, 18.94], [6.36, 7.09, 19.9], [8.47, 8.97, 20.86], [8.47, 6.11, 21.8], [6.35, 8.07, 22.71], [6.35, 5.3, 23.76], [8.46, 7.15, 24.49], [-0.0, 0.47, 2.8], [-0.01, 3.32, 3.78], [2.11, 1.43, 4.72], [2.11, 4.26, 5.71], [-0.01, 2.37, 6.62], [2.11, 0.47, 7.55], [2.1, 3.31, 8.54], [-0.01, 1.43, 9.49], [-0.03, 4.25, 10.47], [1.54, 2.47, 12.43], [0.0, 2.36, 15.17], [2.13, 4.22, 16.07], [2.13, 1.41, 17.02], [0.01, 3.3, 18.0], [0.01, 0.47, 18.98], [2.12, 2.36, 19.9], [0.01, 4.25, 20.82], [0.01, 1.42, 21.8], [2.12, 3.32, 22.75], [2.12, 0.47, 23.72], [4.23, 0.47, 2.8], [4.23, 3.32, 3.78], [6.34, 1.43, 4.73], [6.34, 4.26, 5.71], [4.22, 2.38, 6.62], [6.33, 0.48, 7.54], [6.33, 3.32, 8.52], [4.23, 1.43, 9.46], [4.2, 4.26, 10.48], [6.33, 2.38, 11.36], [4.21, 0.61, 12.33], [6.38, 0.54, 14.2], [4.24, 2.34, 15.14], [6.36, 4.26, 16.08], [6.36, 1.41, 17.06], [4.24, 3.3, 18.0], [4.24, 0.47, 18.99], [6.36, 2.36, 19.9], [4.24, 4.25, 20.82], [4.24, 1.42, 21.8], [6.35, 3.32, 22.75], [6.35, 0.47, 23.72], [2.11, 5.2, 2.8], [2.11, 8.06, 3.79], [4.22, 6.16, 4.73], [4.22, 9.0, 5.71], [2.1, 7.09, 6.62], [4.22, 5.2, 7.55], [4.21, 8.04, 8.52], [2.1, 6.12, 9.46], [2.08, 9.05, 10.45], [4.2, 7.13, 11.36], [2.1, 5.36, 12.28], [4.24, 5.28, 14.25], [2.18, 7.0, 15.3], [4.25, 8.98, 16.06], [4.26, 6.12, 17.08], [2.13, 8.03, 18.01], [2.13, 5.18, 19.0], [4.24, 7.09, 19.91], [2.12, 8.99, 20.82], [2.12, 6.15, 21.8], [4.24, 8.05, 22.75], [4.24, 5.2, 23.73], [6.34, 5.2, 2.8], [6.34, 8.06, 3.78], [8.46, 6.16, 4.73], [8.45, 9.0, 5.71], [6.33, 7.1, 6.62], [8.45, 5.19, 7.53], [8.44, 8.05, 8.51], [6.32, 6.15, 9.46], [6.33, 9.0, 10.46], [8.4, 7.06, 11.25], [6.33, 5.32, 12.28], [8.47, 5.29, 14.25], [6.37, 7.09, 15.17], [8.49, 9.01, 16.04], [8.48, 6.12, 17.08], [6.36, 8.03, 18.01], [6.36, 5.19, 18.99], [8.47, 7.09, 19.9], [6.36, 8.99, 20.81], [6.36, 6.16, 21.8], [8.47, 8.05, 22.74], [8.47, 5.2, 23.73], [1.18, -1.13, 13.27]]}, "notes_on_the_results": {"doubts": ["For Cl in place of N, with one N vacancy, at the boundary: the final single point at its lowest form is magnetic, which lowers it by 0.09 eV in r²SCAN, and it wasn't relaxed in that state."]}, "run_times": ["search for forms and paths on the learned potential PET-MAD (207 atoms): 10,393 s on 16 vCPUs (AMD EPYC).", "r²SCAN relaxations of forms, paths and saddles in the DFT code, 16 runs (207 atoms): 31 to 179 s each on one H100.", "force constants on the learned potential PET-MAD, from which DFT's optimiser starts, 12 runs (207 atoms): 107 to 219 s each on 8 vCPUs (AMD EPYC, Intel Xeon).", "search for forms and paths on the learned potential PET-MAD, 15 runs (127 to 207 atoms): 3 to 2,556 s each on 8 vCPUs (AMD EPYC, Intel Xeon).", "r²SCAN single point, with a search for lower electronic states, in the DFT code, 12 runs (127 to 207 atoms): 34 to 96 s each on one H100.", "PBEsol stresses of the perfect crystal, for its lattice, in the DFT code (2 atoms): 5 s on 16 vCPUs (AMD EPYC).", "PBEsol single point, with a search for lower electronic states, in the DFT code, 6 runs (127 to 207 atoms): 20 to 58 s each on one H100.", "RPBE stresses of the perfect crystal, for its lattice, in the DFT code (2 atoms): 5 s on 16 vCPUs (AMD EPYC).", "RPBE single point, with a search for lower electronic states, in the DFT code, 6 runs (127 to 207 atoms): 21 to 53 s each on one H100.", "r²SCAN single point, with a search for lower electronic states, in the DFT code, 2 runs (128 to 208 atoms): 316 to 851 s each on 16 vCPUs (AMD EPYC).", "PBEsol single point, with a search for lower electronic states, in the DFT code, 2 runs (128 to 208 atoms): 151 to 520 s each on 16 vCPUs (AMD EPYC).", "RPBE single point, with a search for lower electronic states, in the DFT code, 2 runs (128 to 208 atoms): 141 to 496 s each on 16 vCPUs (AMD EPYC).", "r²SCAN relaxations of forms, paths and saddles in the DFT code, 8 runs (127 atoms): 300 to 1,125 s each on 8 vCPUs (AMD EPYC 9755)."]}